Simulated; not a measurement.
{"formula": "Sr6YMn(BO3)6", "space_group": "P-1", "property": "refractive index and optical absorption", "method": {"name": "r²SCAN+U by independent particles, moved to HSE06's gap, without excitons, local fields, phonons or spin–orbit coupling", "program": "dft", "known_error": "We have no test on magnets, and in our tests on 54 other crystals with direct gaps over 1.2 eV, it missed the refractive index measured below the gap by 3% on average."}, "notes": ["The onsets share the error of HSE06's gap. In our tests on 44 magnetic insulators of 3d metals, HSE06 missed the measured gap, mostly an edge of absorption, by 0.7 eV on average, and was usually too wide.", "Coordinates of k are in the reciprocal axes of the conventional cell.", "The remaining notes are on the crystal's structure and ground state.", "In our tests on oxides, the gap in r²SCAN with a U missed measured ones by 0.5 eV on average, and was about as often too wide as too narrow.", "r²SCAN+U can choose the wrong magnetic order, or give one to a crystal that really has none.", "With a U, an order of the d orbitals can distort a crystal far more than it really does."], "caution": "Some of these results are doubtful; see the notes after them.", "values": {"refractive_index_at_long_wavelengths": 1.74, "electronic_permittivity": 3.02, "refractive_index_at_589_nm": 1.76, "refractive_index_at_589_nm_by_polarisation": {"at 20° from c": 1.72, "at 32° from b": 1.77, "at 52° from a": 1.8}, "birefringence_at_long_wavelengths": 0.062, "birefringence_at_589_nm": 0.076, "abbe_number": 41, "onset_of_direct_absorption_at_1_per_μm_eV": 3.87, "onset_above_band_gap_eV": 0.85, "onset_of_direct_absorption_at_10_per_μm_eV": 4.05, "direct_absorption_at_589_nm_per_μm": 0, "efficiency_of_an_ideal_solar_cell_0.5_μm_thick_by_direct_absorption_percent": 0.2}, "structure": {"cell": {"a": 7.629, "b": 7.636, "c": 7.786, "alpha": 104.65, "beta": 105.67, "gamma": 105.36}, "sites": [["Sr", "2i", 0.1648, 0.2639, 0.6536], ["Sr", "2i", 0.2703, 0.6494, 0.1625], ["Sr", "2i", 0.3487, 0.8311, 0.7356], ["Y", "1a", 0, 0, 0], ["Mn", "1h", 0.5, 0.5, 0.5], ["B", "2i", 0.0518, 0.3743, 0.2978], ["B", "2i", 0.2968, 0.0498, 0.3782], ["B", "2i", 0.3793, 0.2985, 0.0398], ["O", "2i", 0.008, 0.819, 0.7219], ["O", "2i", 0.0679, 0.5523, 0.8009], ["O", "2i", 0.183, 0.2779, 0.985], ["O", "2i", 0.2015, 0.9302, 0.4528], ["O", "2i", 0.2345, 0.5003, 0.4315], ["O", "2i", 0.2786, 0.9899, 0.1892], ["O", "2i", 0.4284, 0.2346, 0.4993], ["O", "2i", 0.442, 0.1862, 0.9215], ["O", "2i", 0.4926, 0.5627, 0.7892]], "relaxed_in": "r²SCAN+U (U = 1.7 eV on Mn)", "starting_structure": "a calculated one from the Materials Cloud three-dimensional crystals database, as copied in the data set Massive Atomic Diversity"}, "ground_state": {"method": "r²SCAN+U", "program": "dft", "energy_above_hull_meV_per_atom": 0, "magnetic_order": "ferromagnetic", "kind_of_order_is_decided_in_this_method": false}, "notes_on_the_results": {"notes": ["Every transition is moved up by 1.55 eV, which makes the least direct gap 3.04 eV, as in HSE06. That is also its band gap, to within 0.02 eV.", "The transition across r²SCAN+U's least direct gap, at the zone-boundary point k = (0, 0, 0.5), is forbidden or nearly so: its Kane energy 2|p|²/m is under 0.01 eV. No transition at that point up to 3.0 eV higher has a mean Kane energy of 1 eV.", "Direct absorption that is under 1 per μm, but can still matter in a thick piece, begins at the least direct gap of 3.04 eV.", "Some polarisation reaches 1 per μm at 3.85 eV, but from 4.46 to 4.65 eV none does, and only at 5.92 eV do they all. The first polarisation lies at 7° from b and the last at 10° from c, 79° apart. In between, the strongest absorption falls back to 0.00 per μm, at 4.52 eV.", "Up to 10 eV, the mean ε₂, smoothed, has peaks of 0.85 at 4.1 eV, 0.55 at 5.3 eV and 0.73 at 7.0 eV.", "Sunlight (AM1.5G) offers 1.7 mA/cm² above the band gap of 3.03 eV, of which a film 500 nm thick on a mirror, with no reflection at its front, absorbs 0.1. With only the radiative loss of a perfect absorber with that gap, a film's efficiency would be 0.2%. That is as uncertain as the absorption near the edge.", "The shift exceeds the gap that it corrects, so the strength of the absorption near the edge is uncertain. Where that absorption is strong, the index is uncertain too, even at long wavelengths. In a magnet one shift for all transitions is crude, and those within an ion's own shell, which colour many such crystals, are missing.", "A weaker band lies below the main absorption, and the onset at 1 per μm may be either's.", "The remaining notes are on the crystal's structure and ground state.", "The crystal's relaxation began in space group R-3 with 32 atoms in the primitive cell, and didn't keep that symmetry.", "The magnetic order is undecided, since the lowest states are too close to rank with confidence. The spins lie 7.6 Å or more apart and hardly couple, so they would be paramagnetic at all but the lowest temperatures.", "The gap depends on the order: in r²SCAN+U and on the same k-points, another state, with opposed spins and no net moment, has a gap that is 0.07 eV wider."]}, "run_times": {"this_property": ["HSE06 single point with band energies (32 atoms, 3×3×3 k-mesh, bands at 1 k-point, spin-polarised): 85 s on 16 vCPUs (AMD EPYC).", "r²SCAN+U single point with independent-particle optics, 2 runs (32 atoms, 120 k-points, spin-polarised): 2.2 min (1 k-point for the optics, 80 empty bands) and 26 min (129 empty bands) on 16 vCPUs (AMD EPYC).", "Together these used 7.8 vCPU-hours."]}}